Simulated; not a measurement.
{"series": "Ions by the loss of Br from BBrX, in the gas", "what_changes": "the ligand X", "about": "These values are gathered from the members' own records, and the series may have further members that aren't given here. A pair of members is compared in the methods that have both. The methods disagree on it if two put it in opposite orders, each by more than any stated margin, and it's otherwise too close to tell if one is within that margin. Signs are counted likewise. A percentage is null where the mean size is within the margin. Agreement between methods doesn't show that they're right.", "quantities": [{"quantity": "the threshold at 0 K of dissociative attachment, with the electron on what is lost, in eV", "methods_and_checks": ["A threshold is the least energy that an electron has to bring for the parts at rest, with no barrier or resonance calculated, and a negative one means that the step gives out energy. Single points in PySCF, in a triple-zeta basis with diffuse functions (quadruple zeta for CCSD(T)), on ωB97X-D3(BJ) structures, with a shared spin–orbit shift and, unless the value is vertical, zero-point energy. A member may never have been made. Each ion has the lowest form that any start reached. Other isomers weren't searched for, and may lie lower. Thresholds of attachment aren't checked against measurements."], "members": [{"member": "e⁻ + BHBr → BH + Br⁻ (X = H)", "ωB97M-V": 0.28, "PBE0-D3(BJ)": 0.74, "r²SCAN-D4": 0.89, "B2GP-PLYP-D3(BJ)": 0.48, "CCSD(T)": 0.23}, {"member": "e⁻ + BMeBr → BMe + Br⁻ (X = Me)", "ωB97M-V": -0.11, "PBE0-D3(BJ)": 0.34, "r²SCAN-D4": 0.44, "B2GP-PLYP-D3(BJ)": 0.11, "CCSD(T)": -0.12}, {"member": "e⁻ + BFBr → BF + Br⁻ (X = F)", "ωB97M-V": -1.33, "PBE0-D3(BJ)": -0.86, "r²SCAN-D4": -0.76, "B2GP-PLYP-D3(BJ)": -1.11, "CCSD(T)": -1.34}, {"member": "e⁻ + BClBr → BCl + Br⁻ (X = Cl)", "ωB97M-V": -0.71, "PBE0-D3(BJ)": -0.25, "r²SCAN-D4": -0.17, "B2GP-PLYP-D3(BJ)": -0.48, "CCSD(T)": -0.75}, {"member": "e⁻ + BBr2 → BBr + Br⁻ (X = Br)", "ωB97M-V": -0.61, "PBE0-D3(BJ)": -0.17, "r²SCAN-D4": -0.1, "B2GP-PLYP-D3(BJ)": -0.37, "CCSD(T)": -0.64}, {"member": "e⁻ + BBrI → BI + Br⁻ (X = I)", "ωB97M-V": -0.42, "PBE0-D3(BJ)": -0.02, "r²SCAN-D4": 0.04, "B2GP-PLYP-D3(BJ)": -0.2, "CCSD(T)": -0.48}], "agreement": {"margin": 0.05, "all methods": {"on_each_member's_sign": {"agree": 4, "disagree": 1, "too_close_to_tell": 1}, "on_each_pair's_order": {"agree": 15, "disagree": 0}}, "PBE0-D3(BJ) against ωB97M-V": {"on_each_member's_sign": {"agree": 4, "disagree": 1, "too_close_to_tell": 1}, "on_each_pair's_order": {"agree": 15, "disagree": 0}, "mean_difference": 0.447, "mean_absolute_difference_as_percent_of_the_mean_size": 77.5, "mean_absolute_difference_in_changes_between_members_as_percent_of_their_mean_size": 4.2}, "r²SCAN-D4 against ωB97M-V": {"on_each_member's_sign": {"agree": 4, "disagree": 1, "too_close_to_tell": 1}, "on_each_pair's_order": {"agree": 15, "disagree": 0}, "mean_difference": 0.54, "mean_absolute_difference_as_percent_of_the_mean_size": 93.6, "mean_absolute_difference_in_changes_between_members_as_percent_of_their_mean_size": 9.4}, "B2GP-PLYP-D3(BJ) against ωB97M-V": {"on_each_member's_sign": {"agree": 5, "disagree": 1}, "on_each_pair's_order": {"agree": 15, "disagree": 0}, "mean_difference": 0.222, "mean_absolute_difference_as_percent_of_the_mean_size": 38.4, "mean_absolute_difference_in_changes_between_members_as_percent_of_their_mean_size": 2.3}, "CCSD(T) against ωB97M-V": {"on_each_member's_sign": {"agree": 6, "disagree": 0}, "on_each_pair's_order": {"agree": 15, "disagree": 0}, "mean_difference": -0.0333, "mean_absolute_difference_as_percent_of_the_mean_size": 5.8, "mean_absolute_difference_in_changes_between_members_as_percent_of_their_mean_size": 3.8}}}, {"quantity": "the threshold at 0 K of dissociative ionisation, in eV", "methods_and_checks": ["A threshold is the least energy that an electron has to bring for the parts at rest, with no barrier or resonance calculated, and a negative one means that the step gives out energy. Single points in PySCF, in a triple-zeta basis with diffuse functions (quadruple zeta for CCSD(T)), on ωB97X-D3(BJ) structures, with a shared spin–orbit shift and, unless the value is vertical, zero-point energy. A member may never have been made. Each ion has the lowest form that any start reached. Other isomers weren't searched for, and may lie lower. The check that follows covers only the members that are marked as within it. On 16 measured thresholds of dissociative ionisation (of halomethanes, three hydrides and three carbonyls), ωB97M-V is off by a mean of 0.25 eV (2.1%), which passes the limit of 3% that was set beforehand, as do its trends."], "members": [{"member": "e⁻ + BHBr → BH⁺ + Br + 2 e⁻ (X = H)", "ωB97M-V": 13.26, "PBE0-D3(BJ)": 13.53, "r²SCAN-D4": 13.57, "B2GP-PLYP-D3(BJ)": 13.23, "CCSD(T)": 13.27}, {"member": "e⁻ + BMeBr → BMe⁺ + Br + 2 e⁻ (X = Me)", "ωB97M-V": 11.91, "PBE0-D3(BJ)": 12.14, "r²SCAN-D4": 12.12, "B2GP-PLYP-D3(BJ)": 11.95, "CCSD(T)": 12.01}, {"member": "e⁻ + BFBr → BF⁺ + Br + 2 e⁻ (X = F)", "ωB97M-V": 12.99, "PBE0-D3(BJ)": 13.25, "r²SCAN-D4": 13.25, "B2GP-PLYP-D3(BJ)": 13.0, "CCSD(T)": 13.03}, {"member": "e⁻ + BClBr → BCl⁺ + Br + 2 e⁻ (X = Cl)", "ωB97M-V": 12.45, "PBE0-D3(BJ)": 12.72, "r²SCAN-D4": 12.7, "B2GP-PLYP-D3(BJ)": 12.5, "CCSD(T)": 12.51}, {"member": "e⁻ + BBr2 → BBr⁺ + Br + 2 e⁻ (X = Br)", "ωB97M-V": 12.31, "PBE0-D3(BJ)": 12.55, "r²SCAN-D4": 12.53, "B2GP-PLYP-D3(BJ)": 12.34, "CCSD(T)": 12.34}, {"member": "e⁻ + BBrI → BI⁺ + Br + 2 e⁻ (X = I)", "ωB97M-V": 12.09, "PBE0-D3(BJ)": 12.29, "r²SCAN-D4": 12.27, "B2GP-PLYP-D3(BJ)": 12.07, "CCSD(T)": 12.04}], "agreement": {"margin": 0.05, "all methods": {"on_each_member's_sign": {"agree": 6, "disagree": 0}, "on_each_pair's_order": {"agree": 14, "disagree": 0, "too_close_to_tell": 1}}, "PBE0-D3(BJ) against ωB97M-V": {"on_each_member's_sign": {"agree": 6, "disagree": 0}, "on_each_pair's_order": {"agree": 15, "disagree": 0}, "mean_difference": 0.245, "mean_absolute_difference_as_percent_of_the_mean_size": 2.0, "mean_absolute_difference_in_changes_between_members_as_percent_of_their_mean_size": 5.1}, "r²SCAN-D4 against ωB97M-V": {"on_each_member's_sign": {"agree": 6, "disagree": 0}, "on_each_pair's_order": {"agree": 15, "disagree": 0}, "mean_difference": 0.238, "mean_absolute_difference_as_percent_of_the_mean_size": 1.9, "mean_absolute_difference_in_changes_between_members_as_percent_of_their_mean_size": 8.7}, "B2GP-PLYP-D3(BJ) against ωB97M-V": {"on_each_member's_sign": {"agree": 6, "disagree": 0}, "on_each_pair's_order": {"agree": 15, "disagree": 0}, "mean_difference": 0.0133, "mean_absolute_difference_as_percent_of_the_mean_size": 0.2, "mean_absolute_difference_in_changes_between_members_as_percent_of_their_mean_size": 6.3}, "CCSD(T) against ωB97M-V": {"on_each_member's_sign": {"agree": 6, "disagree": 0}, "on_each_pair's_order": {"agree": 14, "disagree": 0, "too_close_to_tell": 1}, "mean_difference": 0.0317, "mean_absolute_difference_as_percent_of_the_mean_size": 0.4, "mean_absolute_difference_in_changes_between_members_as_percent_of_their_mean_size": 9.5}}}, {"quantity": "the threshold at 0 K of dissociative attachment, with the electron on what remains, in eV", "methods_and_checks": ["A threshold is the least energy that an electron has to bring for the parts at rest, with no barrier or resonance calculated, and a negative one means that the step gives out energy. Single points in PySCF, in a triple-zeta basis with diffuse functions (quadruple zeta for CCSD(T)), on ωB97X-D3(BJ) structures, with a shared spin–orbit shift and, unless the value is vertical, zero-point energy. A member may never have been made. Each ion has the lowest form that any start reached. Other isomers weren't searched for, and may lie lower. Thresholds of attachment aren't checked against measurements."], "members": [{"member": "e⁻ + BHBr → BH⁻ + Br (X = H)", "ωB97M-V": 3.38, "PBE0-D3(BJ)": 3.62, "r²SCAN-D4": 3.69, "B2GP-PLYP-D3(BJ)": 3.56, "CCSD(T)": 3.39}, {"member": "e⁻ + BClBr → BCl⁻ + Br (X = Cl)", "ωB97M-V": 2.65, "PBE0-D3(BJ)": 2.9, "r²SCAN-D4": 2.96, "B2GP-PLYP-D3(BJ)": 2.82, "CCSD(T)": 2.64}, {"member": "e⁻ + BBr2 → BBr⁻ + Br (X = Br)", "ωB97M-V": 2.49, "PBE0-D3(BJ)": 2.73, "r²SCAN-D4": 2.79, "B2GP-PLYP-D3(BJ)": 2.65, "CCSD(T)": 2.45}, {"member": "e⁻ + BBrI → BI⁻ + Br (X = I)", "ωB97M-V": 2.26, "PBE0-D3(BJ)": 2.51, "r²SCAN-D4": 2.57, "B2GP-PLYP-D3(BJ)": 2.44, "CCSD(T)": 2.23}], "agreement": {"margin": 0.05, "all methods": {"on_each_member's_sign": {"agree": 4, "disagree": 0}, "on_each_pair's_order": {"agree": 6, "disagree": 0}}, "PBE0-D3(BJ) against ωB97M-V": {"on_each_member's_sign": {"agree": 4, "disagree": 0}, "on_each_pair's_order": {"agree": 6, "disagree": 0}, "mean_difference": 0.245, "mean_absolute_difference_as_percent_of_the_mean_size": 9.1, "mean_absolute_difference_in_changes_between_members_as_percent_of_their_mean_size": 1.1}, "r²SCAN-D4 against ωB97M-V": {"on_each_member's_sign": {"agree": 4, "disagree": 0}, "on_each_pair's_order": {"agree": 6, "disagree": 0}, "mean_difference": 0.307, "mean_absolute_difference_as_percent_of_the_mean_size": 11.4, "mean_absolute_difference_in_changes_between_members_as_percent_of_their_mean_size": 0.9}, "B2GP-PLYP-D3(BJ) against ωB97M-V": {"on_each_member's_sign": {"agree": 4, "disagree": 0}, "on_each_pair's_order": {"agree": 6, "disagree": 0}, "mean_difference": 0.172, "mean_absolute_difference_as_percent_of_the_mean_size": 6.4, "mean_absolute_difference_in_changes_between_members_as_percent_of_their_mean_size": 2.0}, "CCSD(T) against ωB97M-V": {"on_each_member's_sign": {"agree": 4, "disagree": 0}, "on_each_pair's_order": {"agree": 6, "disagree": 0}, "mean_difference": -0.0175, "mean_absolute_difference_as_percent_of_the_mean_size": 0.8, "mean_absolute_difference_in_changes_between_members_as_percent_of_their_mean_size": 4.8}}}]}